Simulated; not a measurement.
{"formula": "Pt8Zn2Ga", "space_group": "C2/m", "property": "electric field gradients and quadrupole couplings", "method": {"name": "r²SCAN", "program": "dft", "known_error": "These runs use's own PAW data, which differ from the ground state's."}, "notes": ["The gradients are for atoms at rest. Vzz is the tensor's principal value of largest size. A coupling is the size of eQVzz/h, for the isotope's tabulated quadrupole moment Q (Stone, IAEA, INDC(NDS)-0833, 2021). A site's number counts its element's sites in the structure's order.", "Spin–orbit coupling is left out, which can move the gradients at and beside Pt. In our tests it moved some heavy elements' by next to nothing, and Bi's in Bi₂Se₃ by over half."], "caution": "Some of these results are doubtful; see the notes after them.", "values": {"sites": {"Pt1": {"Vzz_1e21_V_per_m2": 5.26, "asymmetry": 0.64, "Vzz_axis": "at 44° to its shortest bond (to Zn)"}, "Pt2": {"Vzz_1e21_V_per_m2": 5.17, "asymmetry": 0.25, "Vzz_axis": "at 51° to its shortest bond (to Ga)"}, "Pt3": {"Vzz_1e21_V_per_m2": -8.78, "asymmetry": 0.54, "Vzz_axis": "at 46° to its shortest bond (to Zn)"}, "Pt4": {"Vzz_1e21_V_per_m2": -7.35, "asymmetry": 0.79, "Vzz_axis": "at 36° to its shortest bond (to Zn)"}, "Zn": {"Vzz_1e21_V_per_m2": -2.57, "asymmetry": 0.18, "isotope": "67Zn", "quadrupole_coupling_size_MHz": 7.58, "highest_NQR_line_MHz": 2.26}, "Ga": {"Vzz_1e21_V_per_m2": -4.79, "asymmetry": 0.57, "isotope": "69Ga", "quadrupole_coupling_size_MHz": 19.8, "highest_NQR_line_MHz": 10.4}}}, "structure": {"cell": {"a": 13.825, "b": 4.014, "c": 6.123, "beta": 105.59}, "sites": [["Pt", "4i", 0.0951, 0, 0.4529], ["Pt", "4i", 0.1765, 0, 0.9232], ["Pt", "4i", 0.3547, 0, 0.7973], ["Pt", "4i", 0.4546, 0, 0.2714], ["Zn", "4i", 0.2758, 0, 0.3544], ["Ga", "2a", 0, 0, 0]], "relaxed_in": "r²SCAN", "starting_structure": "a calculated one from the Alexandria database"}, "ground_state": {"method": "r²SCAN", "program": "dft", "energy_above_hull_meV_per_atom": 69, "magnetic_order": "none"}, "notes_on_the_results": {"notes": ["By Löwdin's projections in the DFT code, Pt1's d orbitals hold 9.11 electrons, and dxy + dx²−y² − (dxz + dyz)/2 − dz² is −0.08, with z along the axis of Vzz; Pt3's d orbitals hold 9.11 electrons, and dxy + dx²−y² − (dxz + dyz)/2 − dz² is +0.05, with z along the axis of Vzz; Pt4's d orbitals hold 9.07 electrons, and dxy + dx²−y² − (dxz + dyz)/2 − dz² is −0.02, with z along the axis of Vzz. These counts move charge from anions to cations, so they compare only between sites with like neighbours, and to about 0.03 electron. A positive imbalance makes Vzz more positive, but uneven p orbitals, which aren't counted, often outweigh it.", "The gradient at Pt1, Pt2, Pt3 and Pt4 is what is left of large parts that cancel.", "At Zn and Ga, a coarser mesh of k-points may change the gradient by up to a quarter, or by 0.04 × 10²¹ V/m² where it is small.", "We haven't compared a gradient at Pt1, Pt2, Pt3 and Pt4 with measurement, so the known error doesn't cover it."]}, "run_times": {"this_property": ["r²SCAN single point with electric field gradients (11 atoms, 1,280 k-points): 36 s on 16 vCPUs (Intel Xeon).", "r²SCAN single point with electric field gradients on a coarser k-mesh as a check (11 atoms, 576 k-points): 76 s on 4 vCPUs (Intel Xeon).", "r²SCAN single point (11 atoms, 576 k-points): 21 s on 16 vCPUs (AMD EPYC).", "Together these used 20 vCPU-minutes."]}}